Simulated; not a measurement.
{"formula": "Mg7Ag", "space_group": "Fm-3m", "property": "optical response and colour of a metal", "method": {"name": "r²SCAN", "program": "dft", "known_error": "In our tests on 21 metals, its reflectance near 633 nm missed the measured one by 4 percentage points in the median, but by 19 to 28 in copper, TiN and AuAl₂, and in an earlier test by 38 in VN."}, "notes": ["The spectrum is that of independent particles, without local fields or spin–orbit coupling. The free electrons' damping isn't calculated, but taken as 0.1 eV. The transitions between bands are smeared by 0.1 eV, and their lifetimes, which would smooth peaks and dips, are left out.", "A reflectance is a flat surface's at normal incidence, and the colour is that of its mirror reflection in daylight. They and ε are means over polarisations. The film is free-standing and has that mean ε, and the sunlight is AM1.5G. The sphere is far smaller than the wavelength, and a value for a range is a mean over photon energy.", "The lowest plasmon is taken as the first energy at which ε₁ rises through zero with an ε₂ under 2, or under 5 if that zero is sharp. The strongest peak of energy loss can lie far higher. Over 8 eV ε₁ often grazes zero, so the plasmon can be many eV wide, and another zero could have counted. Its energy hasn't been tested against measurement."], "caution": "The crystal's structure or ground state is in some doubt; see the notes after the results.", "structure": {"cell": {"a": 8.802}, "sites": [["Mg", "4a", 0, 0, 0], ["Mg", "24d", 0, 0.25, 0.25], ["Ag", "4b", 0.5, 0.5, 0.5]], "relaxed_in": "r²SCAN", "starting_structure": "a calculated one from the Alexandria database"}, "values": {"unscreened_plasma_energy_of_free_electrons_eV": 7.56, "lowest_plasmon_eV": 10.58, "interband_onset_eV": null, "reflectance_percent": {"450 nm": 90, "550 nm": 89, "633 nm": 89, "650 nm": 89}, "permittivity_at_633_nm": {"ε1": -28, "ε2": 9.8}, "interband_ε2": {"0.5 eV": 59, "0.75 eV": 75, "1 eV": 54, "1.25 eV": 28, "1.5 eV": 18, "2 eV": 8.7, "3 eV": 2.3, "5 eV": 0.66}, "plasmonic_quality_−ε1/ε2_at_633_nm": 2.9, "colour_CIELAB": {"L*": 95, "a*": 0, "b*": -1, "C*": 1}, "sunlight_absorbed_by_an_opaque_piece_percent": 11, "daylight_through_a_10_nm_film_percent": 25, "absorption_of_a_small_sphere_in_water_um2_per_um3": {"400 to 700 nm": 5.5, "700 to 1350 nm": 1.1}, "mean_interband_ε2_from_800_to_2500_nm": 47}, "ground_state": {"method": "r²SCAN", "program": "dft", "energy_above_hull_meV_per_atom": 62, "magnetic_order": "none"}, "notes_on_the_results": {"notes": ["With the transitions between bands, the lowest plasmon lies at 10.58 eV, where the mean ε₁ rises through zero and ε₂, with the free electrons' part, is 0.33.", "Up to 8 eV, the mean ε₂ of the transitions between bands has local peaks of 88 at 0.8 eV and 0.85 at 5.4 eV. It is already over 1 at 0.3 eV, the lowest energy that is looked at, so no onset is given. But it falls under 1 higher up. Counting only energies below 5 eV, it stays there longest from 4.11 eV, and that stretch lasts up to 21 eV, as far as is looked. A clear window, in which it stays under 1 just above the plasmon, is looked for only where the plasmon lies under 5 eV.", "Between 0.5 and 5 eV, a small sphere of it in water absorbs with its most prominent peak at 4.94 eV, where its cross-section for each volume is 763 μm² per μm³ and ε is −3.5 + 0.69i. The sphere's plasmon needs ε₁ near −3.5 and a small ε₂.", "The remaining notes are on the crystal's structure and ground state.", "Another structure of this formula, one from Alexandria in space group I4/mmm, lies 14 meV per atom below the crystal."]}, "run_times": {"this_property": ["r²SCAN single point with independent-particle optics (8 atoms, 7×7×7 k-mesh, 98 bands, k·p interpolation between the k-points): 27 s on 4 vCPUs (AMD EPYC)."]}}